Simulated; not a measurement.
{"formula": "Pt5InP", "space_group": "P4/mmm", "property": "surface energy and work function", "of": {"face": "(1 0 1)", "termination": "half a plane of Pt, with Pt at 0.70 Å and Pt at 1.03 Å beneath it as cut"}, "method": {"name": "r²SCAN on a slab", "program": "dft", "known_error": "In our r²SCAN tests, work functions were 0.2 eV too low on average and up to 0.7 (37 faces of 16 crystals), and five elements' mean surface energies within 21% of measurement; compounds' are untested."}, "notes": ["The surface stress is rough: in our test on one face of a metal, it went from 0.8 to 1.9 N/m with the mesh and the thickness.", "The cut leaves half of one plane on each side, and a face that ends in a whole plane can have very different values.", "The cut breaks 28.2 Pt–Pt (2.80 to 2.88 Å), 12.5 Pt–In (2.80 to 2.88 Å) and 6.3 Pt–P (2.44 Å) bonds per nm², for the two new faces together.", "The slab is bare and stoichiometric. A learned potential (PET-OMat) chose its cut and starting positions, from which r²SCAN relaxed it. A reconstruction may have been missed, and no other thickness was tried.", "The values leave out spin–orbit coupling."], "values": {"surface_energy_J_per_m2": 1.67, "work_function_eV": 4.92, "tensile_surface_stress_averaged_over_directions_N_per_m": 0.1, "outer_atoms_move_out_from_slab_middle_A": {"Pt": -0.35}}, "structure": {"cell": {"a": 3.963, "c": 7.025}, "sites": [["Pt", "1a", 0, 0, 0], ["Pt", "4i", 0, 0.5, 0.2977], ["In", "1c", 0.5, 0.5, 0], ["P", "1b", 0, 0, 0.5]], "relaxed_in": "r²SCAN", "starting_structure": "a calculated one from the Materials Project", "slab": {"atoms": 56, "thickness_A": 13.8, "surface_cell": {"a": 7.93, "b": 8.07, "gamma": 90.0}}}, "ground_state": {"method": "r²SCAN", "program": "dft", "energy_above_hull_meV_per_atom": 0, "magnetic_order": "none"}, "notes_on_the_results": {"notes": ["Another cut of this face gives 1.71 J/m², as the mean of its two sides."]}, "run_times": {"this_property": ["The learned potential PET-OMat, first guess at the structure, which DFT may not use (7 atoms): 12 s on 4 vCPUs (AMD EPYC).", "The learned potential PET-OMat, screening and relaxations of candidate slabs, 3 runs (at most 112 atoms): from 38 s (1 face) to 3.1 min (13 faces) on 16 vCPUs (AMD EPYC), summing to 4.5 min.", "r²SCAN relaxation in a fixed cell, 5 runs (cell with vacuum): from 19 s (28 atoms, 49 k-points, 4 steps) to 3.0 min (56 atoms, 30 k-points, 6 steps) on 16 vCPUs (AMD EPYC), summing to 7.3 min.", "r²SCAN single point, 8 runs: from 14 s (14 atoms, 10×10×10 k-mesh) to 2.5 min (56 atoms, 56 k-points, cell with vacuum) on 16 vCPUs (AMD EPYC), summing to 7.4 min.", "r²SCAN single point, 2 runs (7 atoms): 41 s (1,904 k-points) and 63 s (1,862 k-points) on 4 vCPUs (AMD EPYC).", "Together these used 5.2 vCPU-hours.", "These runs were for 5 cuts of its faces together."]}}